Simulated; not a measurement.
{"formula": "Hf4AuC2Sb", "space_group": "P-6m2", "property": "orbital make-up of the electronic states", "method": {"name": "r²SCAN, with Löwdin's projections of the states", "program": "our DFT code", "known_error": "In our tests on 61 crystals, our DFT code and VASP agreed within 0.05 eV on a centre and 1 point on a share nine times in ten, but another choice of orbitals often changes a share by 10 to 60% of itself, and typically moves a centre by 0.1 eV, or by 0.3 for an early metal's d and 0.7 for a metal's p."}, "notes": ["Our DFT code projects the states on free atoms' orbitals, made orthogonal by Löwdin's method, and our own script averages over energy, so counts and shares are approximate.", "A shell's centre is the mean energy of the middle 80% of its filled states, over all its element's atoms, and its marks are the means around their 10% and 90% points. Its count includes its share of the bonds, so a formally empty shell has one too.", "Energies are from the Fermi level, and states are counted down to −12 eV, or −17 for Hf 5d, C 2p, Sb 5s and Sb 5p. A shell may have gaps between its marks, so its centre is a mean and needn't be a level. Weight in a distant band can pull a mark far out, and the centre too.", "Densities of states are of both spins, and are converged to about 5%, except beside narrow peaks and in dips. Those at the Fermi level are averaged over about 0.1 eV, so beside a steep edge they take in its tail.", "The rest of the states lies in shells that aren't named, such as most elements' outer s, or in no orbital, as between the atoms. Most metals' empty p shells aren't projected on, so their neighbours' counts and shares take in part of that weight.", "These states are calculated without spin–orbit coupling, which would split Au 5d, Hf 5d and Sb 5p."], "values": {"filled_shells": {"Hf 5d": {"electrons_per_atom": 3.0, "centre_eV": -3.21, "lower_mark_eV": null, "upper_mark_eV": -0.5}, "Au 5d": {"electrons_per_atom": 9.5, "centre_eV": -4.88, "lower_mark_eV": -5.8, "upper_mark_eV": -3.5}, "C 2p": {"electrons_per_atom": 3.3, "centre_eV": -3.73, "lower_mark_eV": -5.6, "upper_mark_eV": -2.8}, "Sb 5s": {"electrons_per_atom": 1.5, "centre_eV": -10.32, "lower_mark_eV": -12.5, "upper_mark_eV": -5.8}, "Sb 5p": {"electrons_per_atom": 3.4, "centre_eV": -4.02, "lower_mark_eV": null, "upper_mark_eV": -1.3}}, "states_at_the_fermi_level_per_eV_per_atom": 0.56, "mean_states_per_eV_per_atom_in_ranges_from_the_fermi_level": {"−1.5 to 0 eV": 0.4, "−0.3 to 0 eV": 0.48, "0 to 0.3 eV": 0.57, "0 to 1.5 eV": 0.43}, "shares_at_the_fermi_level_percent": {"Hf 5d": 66, "Sb 5p": 9, "C 2p": 6, "Au 5d": 3, "the rest": 16}, "states_at_the_fermi_level_per_eV_per_atom_of_its_element": {"Hf 5d": 0.74, "Au 5d": 0.12, "C 2p": 0.15, "Sb 5s": 0.012, "Sb 5p": 0.39}}, "structure": {"cell": {"a": 3.339, "c": 13.944}, "sites": [["Hf", "2g", 0, 0, 0.3358], ["Hf", "2h", "1/3", "2/3", 0.158], ["Au", "1a", 0, 0, 0], ["C", "2i", "2/3", "1/3", 0.2485], ["Sb", "1d", "1/3", "2/3", 0.5]], "relaxed_in": "r²SCAN", "starting_structure": "a calculated one from the Open Quantum Materials Database"}, "ground_state": {"method": "r²SCAN", "program": "our DFT code", "energy_above_hull_meV_per_atom": 50, "magnetic_order": "none"}, "notes_on_the_results": {"notes": ["Part of Hf 5d lies far down, among the s bands, which pull its lower mark down to −8.6 eV, so that isn't given as a value.", "Part of Sb 5p lies far down, among the s bands, which pull its lower mark down to −7.3 eV, so that isn't given as a value.", "Within 1.5 eV of the Fermi level the density of states, per eV and atom and averaged over about 0.1 eV, is highest (0.70) at the upper end of that range. Within 1.5 eV of the Fermi level it is lowest (0.26) at −1.40 eV."]}, "run_times": {"this_property": ["Our DFT code, r²SCAN single point with density of states (8 atoms, 432 k-points, 2,645-point k-mesh for the density of states): 93 s on 4 vCPUs (AMD EPYC)."]}}